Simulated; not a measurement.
{"material": "Pm-3m PrHg(100) on Pm-3m YZn(110)", "family": "joints between two conductors", "design": {"substrate": "YZn", "film": "PrHg", "fit": 1}, "method": "One abrupt interface between two stoichiometric slabs in vacuum, at 0 K, with the film strained to the substrate. Indices are on the axes of each space group's standard setting. Each crystal was relaxed beforehand in r²SCAN+rVV10 in VASP. The learned potential PET-MAD ranked its faces and endings, and with D3 chose the arrangement, and but for magnetic metals and some other magnets set the film's thinning and inner displacements and each slab's far face, which DFT holds as they are. r²SCAN+rVV10 in our DFT code (PAW, 480 eV, dipole correction) relaxed up to 6 Å on each side of the interface, and the same atoms of each slab alone, for up to three pairs of endings. The values are those of the pair with the highest work of separation less the cost of its two cuts, which is the potential's less what the bare slabs gain in DFT.", "check_against_measurements": {"summary": "The works were compared with published values for 30 pairs. The 6 pairs of solid elements, whose values rest on estimated surface energies, were 0.27 J/m² off (root mean square), but the 24 of a metal on a carbide, nitride or boride, mostly measured as liquid drops and then raised by 28% (the median by which the solid metals' calculated surface energies exceed their liquids' measured surface tensions), were 1.3 J/m² too high on average, and their differences hardly beat predicting none (1.15 against 1.26 J/m²). The work functions of 41 faces, nearly all of elements, were 0.31 eV off, and 0.11 eV too low on average. Works between other compounds, and the distance, are unchecked. About a fifth of the library was added after this comparison: most of its magnets, ordered alloys and semimetals, every crystal of over 24 atoms, and those with Pr, Nd or a noble gas.", "properties": {"work of separation": {"bar": "missed, with an error in a change of 1.18 J/m², against a bar of 0.45 and 1.44 for predicting no change", "least_change_taken_as_resolved": "1.45 J/m²"}, "contact potential": {"bar": "missed, with an error in a change of 0.41 eV, against a bar of 0.30 and 0.82 for predicting no change", "least_change_taken_as_resolved": "0.45 eV"}}}, "warnings": ["The 4f electrons of Pr are held in the core, as for a trivalent atom, by pslibrary's PAW files with an added f projector that was set by agreement with VASP.", "Nothing tests how far the two crystals would react in time, or whether this interface could be grown. Other faces, endings or oxygen contents can give very different values."], "substrate": {"formula": "YZn", "space_group": "Pm-3m", "lattice_lengths_A": [3.553, 3.553, 3.553], "face": "(110)", "cells_in_the_ending": 1, "outer_planes_before_relaxing": "YZn, YZn at 2.5 Å", "on_the_relaxed_bare_face": "each element's outermost atom lies at a depth of 0.0 Å for Y and 0.1 Å for Zn", "bare_work_function_eV": 3.75}, "film": {"formula": "PrHg", "space_group": "Pm-3m", "lattice_lengths_A": [3.825, 3.825, 3.825], "face": "(100)", "cells_in_the_ending": 1, "outer_planes_before_relaxing": "Hg, Pr at 1.9 Å", "on_the_relaxed_bare_face": "each element's outermost atom lies at a depth of 0.0 Å for Hg and 1.6 Å for Pr", "note": "The lattice lengths are the unstrained crystal's, and the bare levels the strained film's.", "bare_work_function_eV": 4.2}, "fit": "6 cells of PrHg(100) on 5 of YZn(110), with [012] along [1-1-2], in 89.3 Å² and 98 atoms; the film is strained by +3.9% and −2.1% in the plane and −1.4% along its normal", "values": {"work_of_separation_J_per_m2": 2.01, "shortest_distance_across_A": 2.65, "contact_potential_eV": 0.44}, "standard_errors": {"work_of_separation_J_per_m2": 0.1, "contact_potential_eV": 0.54, "shortest_distance_across_A": 0.17}, "definitions": {"work_of_separation_J_per_m2": "The energy to part the interface into two relaxed slabs, with the film still strained.", "shortest_distance_across_A": "The shortest distance between an atom of the substrate and one of the film.", "contact_potential_eV": "The film's work function less the substrate's, on the bare faces that join.", "standard_errors": "Rough allowances for tied endings, a field in a slab, charge in r²SCAN's bands or a semimetal's gap on the k-mesh. They aren't statistical, and leave out the method's own error."}, "search": ["the learned potential PET-MAD, with D3's dispersion, relaxed 32 placings of 2 pairs of endings, and has a work of separation of 1.93 J/m² for this one", "YZn ends, before relaxing and in one cell of its face, in YZn, YZn at 2.5 Å", "PrHg ends, before relaxing and in one cell of its face, in Hg, Pr at 1.9 Å", "the potential has no spin, and was given La in place of Pr"], "other_endings": ["in the same DFT with PrHg ending in Pr, Hg at 1.9 Å, which ranks 0.16 J/m² behind: contact potential −0.64 eV and work of separation 1.80 J/m², with a bare work function of 3.11 eV for PrHg and Pr–Zn nearest across (its joined cell's furthest atom, of Zn, moved 0.58 Å)", "another pair of endings ties with the first, in this ranking or in the potential's alone, so its values could have come first"], "bonding": "shortest distance across 2.65 Å (Hg–Zn, the film's atom first); contacts within 1.17 times their covalent radii and 0.7 Å of both atoms' shortest: Hg–Zn 6.7 per nm² at 2.65–2.87 Å, Hg–Y 11.2 per nm² at 2.92–3.39 Å", "structure": {"cell_A": [[-7.106, 5.025, 0.0], [-3.553, -10.049, 0.0], [0.0, 0.0, 40.32]], "symbols": "Y Zn Y Zn Y Zn Y Zn Y Zn Y Zn Y Zn Y Zn Y Zn Y Zn Y Zn Y Zn Y Zn Y Zn Y Zn Y Zn Y Zn Y Zn Y Zn Y Zn Y Zn Y Zn Y Zn Y Zn Y Zn Pr Hg Pr Hg Pr Hg Pr Hg Pr Hg Pr Hg Pr Hg Pr Hg Pr Hg Pr Hg Pr Hg Pr Hg Pr Hg Pr Hg Pr Hg Pr Hg Pr Hg Pr Hg Pr Hg Pr Hg Pr Hg Pr Hg Pr Hg Pr Hg", "substrate_atoms": 50, "positions_from_the_learned_potential_A": [[-7.11, -5.03, 7.42], [-5.33, -2.52, 7.47], [-7.1, -2.52, 9.91], [-5.33, -5.03, 9.86], [-7.11, -5.02, 12.41], [-5.33, -2.51, 12.41], [-7.11, -2.46, 14.92], [-5.35, -5.02, 14.89], [-7.17, -4.71, 17.4], [-5.17, -2.4, 17.46], [-7.11, -0.01, 7.42], [-5.33, 2.51, 7.47], [-7.1, 2.51, 9.91], [-5.33, -0.0, 9.86], [-7.11, -0.0, 12.41], [-5.33, 2.51, 12.41], [-7.11, 2.46, 14.92], [-5.3, -0.0, 14.99], [-7.11, 0.01, 17.53], [-4.95, 2.6, 17.34], [-3.56, -5.03, 7.42], [-1.78, -2.52, 7.47], [-3.55, -2.52, 9.91], [-8.88, -0.0, 9.86], [-3.55, -5.02, 12.41], [-1.78, -2.51, 12.41], [-3.55, -2.52, 14.93], [-1.81, -5.02, 14.99], [-3.72, -5.06, 17.44], [-1.95, -2.6, 17.48], [-3.56, -0.01, 7.42], [-5.33, -7.54, 7.47], [-3.55, 2.51, 9.91], [-1.77, -0.0, 9.86], [-3.55, -0.0, 12.41], [-5.33, -7.54, 12.41], [-7.1, -7.5, 14.85], [-1.76, -0.01, 14.88], [-3.38, 0.06, 17.42], [-5.36, -7.5, 17.2], [-0.0, -0.01, 7.42], [-8.88, -2.52, 7.47], [-3.55, -7.54, 9.91], [-8.88, -5.03, 9.86], [0.0, 0.0, 12.41], [-8.88, -2.51, 12.41], [-3.56, -7.58, 14.88], [-8.89, -5.02, 14.9], [-7.05, 4.72, 17.41], [-9.26, -2.58, 17.38], [-1.76, -1.66, 32.9], [-4.42, -0.82, 31.16], [-1.76, -1.66, 29.06], [-4.43, -0.82, 27.15], [-1.76, -1.65, 25.26], [-4.26, -1.03, 23.25], [-1.82, -1.47, 20.96], [-4.97, -0.69, 19.76], [-3.53, -6.69, 32.9], [-6.2, -5.85, 31.16], [-3.54, -6.68, 29.06], [-6.2, -5.84, 27.15], [-3.54, -6.68, 25.26], [-6.27, -5.75, 23.28], [-3.37, -6.68, 21.54], [-6.0, -6.2, 19.61], [-5.31, -3.34, 32.9], [-7.98, -2.5, 31.16], [-5.31, -3.33, 29.06], [-7.98, -2.49, 27.15], [-5.32, -3.33, 25.26], [-7.84, -2.79, 23.24], [-5.26, -3.51, 21.0], [-7.83, -2.23, 19.58], [-7.09, 0.01, 32.9], [-2.65, -4.17, 31.16], [-7.09, 0.02, 29.06], [-2.65, -4.17, 27.15], [-7.09, 0.02, 25.26], [-2.8, -3.95, 23.24], [-7.08, 0.02, 21.99], [-2.12, -4.32, 19.78], [-3.53, 1.69, 32.9], [-6.2, 2.53, 31.16], [-3.54, 1.69, 29.06], [-6.2, 2.53, 27.15], [-3.54, 1.7, 25.26], [-6.34, 2.83, 23.25], [-3.71, 1.69, 21.51], [-6.35, 2.27, 19.57], [-8.86, -5.01, 32.9], [-4.42, -9.2, 31.16], [-8.87, -5.01, 29.06], [-4.43, -9.19, 27.15], [-8.87, -5.0, 25.26], [-4.37, -9.3, 23.28], [-8.89, -5.01, 20.99], [-4.63, -8.8, 19.58]], "relaxed_positions_A": [[-7.11, -5.03, 7.42], [-5.33, -2.52, 7.47], [-7.1, -2.52, 9.91], [-5.33, -5.03, 9.86], [-7.11, -5.02, 12.41], [-5.33, -2.51, 12.41], [-7.1, -2.47, 14.9], [-5.34, -5.03, 14.87], [-7.14, -4.82, 17.38], [-5.19, -2.41, 17.48], [-7.11, -0.01, 7.42], [-5.33, 2.51, 7.47], [-7.1, 2.51, 9.91], [-5.33, -0.0, 9.86], [-7.11, 0.0, 12.41], [-5.33, 2.51, 12.41], [-7.11, 2.47, 14.9], [-5.3, 0.0, 14.98], [-7.1, 0.01, 17.52], [-5.05, 2.55, 17.29], [-3.56, -5.03, 7.42], [-1.78, -2.52, 7.47], [-3.55, -2.52, 9.91], [-8.88, -0.0, 9.86], [-3.55, -5.02, 12.41], [-1.78, -2.51, 12.41], [-3.56, -2.51, 14.92], [-1.81, -5.02, 14.98], [-3.7, -5.07, 17.4], [-1.92, -2.6, 17.47], [-3.56, -0.01, 7.42], [-5.33, -7.54, 7.47], [-3.55, 2.51, 9.91], [-1.77, -0.0, 9.86], [-3.55, 0.0, 12.41], [-5.33, -7.54, 12.41], [-7.09, -7.5, 14.84], [-1.76, 0.0, 14.86], [-3.4, 0.05, 17.39], [-5.35, -7.52, 17.27], [-0.0, -0.01, 7.42], [-8.88, -2.52, 7.47], [-3.55, -7.54, 9.91], [-8.88, -5.03, 9.86], [0.0, 0.0, 12.41], [-8.88, -2.51, 12.41], [-3.57, -7.57, 14.85], [-8.88, -5.03, 14.89], [-7.07, 4.81, 17.38], [-9.16, -2.55, 17.32], [-1.75, -1.66, 32.77], [-4.42, -0.82, 31.04], [-1.76, -1.66, 28.94], [-4.42, -0.82, 27.02], [-1.76, -1.65, 25.14], [-4.26, -1.0, 23.16], [-1.85, -1.51, 20.96], [-4.98, -0.66, 19.75], [-3.53, -6.69, 32.77], [-6.2, -5.85, 31.04], [-3.53, -6.68, 28.94], [-6.2, -5.84, 27.02], [-3.54, -6.68, 25.14], [-6.21, -5.77, 23.21], [-3.34, -6.7, 21.46], [-5.93, -6.16, 19.67], [-5.31, -3.34, 32.77], [-7.97, -2.5, 31.04], [-5.31, -3.33, 28.94], [-7.98, -2.49, 27.02], [-5.31, -3.33, 25.14], [-7.83, -2.74, 23.2], [-5.23, -3.47, 20.98], [-7.83, -2.28, 19.58], [-7.08, 0.01, 32.77], [-2.64, -4.17, 31.04], [-7.09, 0.02, 28.94], [-2.65, -4.17, 27.02], [-7.09, 0.02, 25.14], [-2.81, -3.97, 23.16], [-7.09, 0.02, 21.88], [-2.1, -4.32, 19.75], [-3.53, 1.69, 32.77], [-6.2, 2.53, 31.04], [-3.53, 1.69, 28.94], [-6.2, 2.53, 27.02], [-3.54, 1.7, 25.14], [-6.35, 2.78, 23.2], [-3.73, 1.71, 21.45], [-6.35, 2.32, 19.58], [-8.86, -5.01, 32.77], [-4.42, -9.2, 31.04], [-8.86, -5.01, 28.94], [-4.42, -9.19, 27.02], [-8.87, -5.0, 25.14], [-4.42, -9.26, 23.22], [-8.87, -5.01, 21.12], [-4.69, -8.86, 19.65]], "largest_force_eV_per_A": 0.068}, "run_times": ["structure search with the learned potential PET-MAD and D3 (98 atoms): 147 s on 16 vCPUs (AMD EPYC).", "r²SCAN+rVV10 relaxation of a slab in our DFT code, 3 runs (50 to 98 atoms): 60 to 271 s each on 16 vCPUs (Intel Xeon).", "r²SCAN+rVV10 single point of a slab in our DFT code, 3 runs (50 to 98 atoms): 116 to 417 s each on 16 vCPUs (Intel Xeon).", "r²SCAN+rVV10 relaxation of a slab in our DFT code, 2 runs (48 atoms): 286 to 428 s each on 16 vCPUs (Intel Xeon).", "r²SCAN+rVV10 single point of a slab in our DFT code, 2 runs (48 atoms): 213 to 290 s each on 16 vCPUs (Intel Xeon)."]}